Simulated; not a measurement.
{"formula": "SrScPuO6", "space_group": "P-31c", "property": "magnetic ground state among collinear orders", "method": {"name": "r²SCAN+U (U = 1 eV on Pu)", "program": "dft", "known_error": "Our tests don't give its error for the magnetic order of a compound of Np or Pu, and it can choose the wrong order, or give one to a crystal that really has none."}, "notes": ["The moments are spins alone, and a site's is that within a sphere whose radius is about 0.4 of its atom's shortest bond.", "The values with spin–orbit coupling rest on a further run, with no atom moved and the spins started along c. All the others leave it out. A small change in an actinide's spin doesn't show that the coupling matters little.", "The moments on plutonium are the spins alone, without the orbital moment, which opposes the spin and is usually as large or larger. The real moments on plutonium, and their order, may be quite different, or they may vanish.", "With spin–orbit coupling a gap in r²SCAN+U is usually too narrow, so it needn't be nearer the real one than the gap without."], "caution": "Some of these results are doubtful; see the notes after them.", "structure": {"cell": {"a": 5.512, "c": 10.406}, "sites": [["Sr", "2b", 0, 0, 0], ["Sc", "2c", "1/3", "2/3", 0.25], ["Pu", "2d", "2/3", "1/3", 0.25], ["O", "12i", 0.0151, 0.3771, 0.6461]], "relaxed_in": "r²SCAN+U (U = 1 eV on Pu)", "starting_structure": "a calculated one from the Alexandria database"}, "values": {"magnetic_order": "ferromagnetic", "kind_of_order_is_decided_in_this_method": false, "net_moment_μB_per_formula_unit": 1.0, "magnetisation_T": 0.085, "site_moments_μB": {"Pu": 1.24, "O": -0.08}, "with_spin_orbit": {"sizes_of_spin_moments_μB": {"Pu": 1.12}, "net_spin_moment_μB_per_formula_unit": 0.96}, "without_it_on_the_same_k_points": {"sizes_of_spin_moments_μB": {"Pu": 1.24}, "net_spin_moment_μB_per_formula_unit": 1.0}, "list_of_orders": [{"order": "parallel spins", "energy_meV_per_magnetic_atom": 0}, {"order": "spins opposed in none of the Pu–Pu pairs at 5.51 Å and half at 6.10 Å", "energy_meV_per_magnetic_atom": 0.1}, {"order": "spins opposed in none of the Pu–Pu pairs at 5.51 Å and all at 6.10 Å", "energy_meV_per_magnetic_atom": 0.1}, {"order": "spins opposed in 2/3 of the Pu–Pu pairs at 5.51 Å and 1/3 at 6.10 Å", "energy_meV_per_magnetic_atom": 0.1}]}, "ground_state": {"method": "r²SCAN+U", "program": "dft", "energy_above_hull_meV_per_atom": 74}, "notes_on_the_results": {"notes": ["By their coarse meshes of k-points, the list's energies can be several meV off.", "The lowest orders that were compared lie within 1 meV per magnetic atom of each other, so in this method the crystal would order only below about 10 K, if at all, unless other pairs of spins couple more strongly.", "The magnetic order is undecided, since the lowest states are too close to rank with confidence. One of them has opposed spins and no net moment, and the values are for another.", "This is the lowest state found from seven collinear starts. The list's distances and energies, per Pu, are from rougher runs with fewer k-points, on the structure relaxed from parallel spins. The gap depends on the order: in r²SCAN+U and on the same k-points, another state, with opposed spins and no net moment, has a gap that is 0.07 eV wider. The list leaves out further states, from +0.2 up.", "The electrons with a U may settle in several states, and this is the lowest that a search found in this cell."]}}